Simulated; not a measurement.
{"step": "Si3H8* → SiH3SiH2SiH2* + H*", "covered_by": "CO*, 12 in the cell, or 9.7 a nm²", "face": "tetragonal MoSi₂(112)", "about": "Part of a network of reactions for the thermal atomic layer deposition of MoSi2 on itself. The slab was cut from the crystal at rev-vdW-DF2's lattice (a = 3.215, c = 7.867 Å), and is 8.3 Å thick, with its lowest 57% of atoms held and Si outermost. In rev-vdW-DF2 it had the lowest surface energy of 19 endings of 9 low-index faces that aren't polar, each in its smallest cell, at chemical potentials midway between those of the film's equilibria with its two neighbouring solids. In rev-vdW-DF2's tests of this slab with Cl, CO and an adatom, a finer k-mesh than the energies' moved an energy of adsorption by up to 0.02 eV (1.8%), a wider cell (where the site was the same) by 0.03 eV (2.3%), and more held layers by 0.09 eV (7.4%), where the percentages are of those energies' mean size. Its outer atoms shift off their symmetric places, in patterns that lie within 0.02 eV a cell of one another. The film is taken to be this form of the crystal, though it may grow in another, or be amorphous.", "method": "Plane-wave PAW DFT in our DFT code. rev-vdW-DF2 made the structures and vibrations, from starts that learned potentials proposed, and r²SCAN+rVV10, optB88-vdW and RPBE are single points on those structures. optB88-vdW is close kin to rev-vdW-DF2, so their agreement shows little. RPBE has no dispersion, so it binds large fragments too weakly, to the slab and to each other. A star marks what is adsorbed. Energies are electronic, with no zero-point energy unless they say so. PET-MAD ran with D3 dispersion. The slab is Mo24Si60, with its lowest 48 atoms held, in a cell of 1.24 nm² by 30 Å, with a dipole correction. Its k-mesh is 2×2 shifted for structures and 3×3 for energies, which are extrapolated from a Gaussian smearing of 0.2 eV. Each energy had a search for lower electronic states. rev-vdW-DF2's also tested for a magnet, and the other methods have spin only where it found one. In a bond or a structure the slab's atoms are marked (s) and the layer's (l), and z is from the slab's highest atom under the layer alone. Atoms count as bonded within 1.22 times the sum of their covalent radii plus 0.1 Å, and hollows of different stacking aren't told apart. Wavenumbers are with the slab held still, so by the reduced mass the stretch of a bond to one of its atoms is too low, by up to about half where that atom is much the lighter. The layer is held still too, so the stretch of a heavy atom's bond to one of its light atoms can be several times too low. The layer's copies are spectators, and whatever the equation names is added to them. Every structure has that same count, which stay whole on the slab but are arranged anew, and its energy is taken against the layer alone, as its own search arranged it, which needn't be the lowest way. What is added can squeeze the spectators into the rest of a small cell, which can cost more than on a wide face at this coverage. Only a metal atom that is added, bare or in a complex, may bond to spectators, and not if one of its ligands is their like. Any other bond to one counts as another species, and so as another step. Whether such a layer would form, or last at a process's temperature, isn't tested here. Each reactant and product is at its lowest found, in a cell of its own with the whole layer. But Si3H8* was sought by landing the free molecule, so a lower form may lie behind a barrier. A path may pass through such a form, and the values still count from the given one.", "the_layer_alone_in_rev-vdW-DF2": {"copies_by_their_bonds": {"C to 2 Si": 5, "C to 1 Mo": 3, "C to 1 Mo and 1 Si": 2, "C to 2 Si; O to 1 Si": 1, "C to 1 Si": 1}, "it_rebuilds_the_face": "It moves atoms of the slab by up to about 1.7 Å."}, "search": "The learned potential PET-MAD began 18 scans and 40 guesses with the bonds half made, tried tops in 112 further arrangements of the spectators, and refined the lowest. DFT tried 2 of its lowest paths, and a lower one may exist. Moves between sites, of the spectators too, are taken to be faster than the step.", "known_errors": ["Against 15 barriers of small molecules on Ru, Rh, Ir and NiAl, derived from measurements (three are those of functionals that match molecular beams, one of them RPBE), the mean absolute error was 0.41 eV (46% of the mean size) in rev-vdW-DF2, 0.50 (55%) in r²SCAN+rVV10, 0.35 (39%) in optB88-vdW and 0.16 (18%) in RPBE. On average rev-vdW-DF2 put the 7 from the gas 0.56 eV (77%) too low, the 5 splittings on the surface 0.29 eV (31%) too low and the 3 recombinations 0.28 eV (22%) too high. In rev-vdW-DF2, 29 differences between them of over 0.2 eV (0.87 on average) were 58% off, and 86% had the right sign. So rev-vdW-DF2 missed our pass mark (0.2 eV and 25%, with differences under 50% off and 85% right in sign). RPBE met it. Trends between faces are barely tested. No measured case had a halogen, a precursor or a large ligand, or was on Mo or a silicide.", "That check is of clean faces. Among spectators only two values were checked, water's binding among O on Ru and CO's barrier to burning among O on Rh (with 0.44 of a layer, against the measured 0.5), and the mean absolute error was 0.18 eV (20% of the mean size) in rev-vdW-DF2, 0.33 (37%) in r²SCAN+rVV10, 0.18 (21%) in optB88-vdW and 0.27 (30%) in RPBE. These are too few for a pass.", "A lower arrangement may exist. A fragment that is no step's reactant has seldom had such a start.", "Of 161 random states and tops on covered faces, a search twice as long from another seed found one lower by over 0.1 eV for 29 (18%), by 1.12 eV at most, and only a higher one for 25. It found one for 1 of the 2 that had none.", "In 14 random cases with no spin in the narrower cells, VASP's r²SCAN+rVV10 gave the saddles' heights over their two ends within 0.008 eV of this program's on average (1.0% of their mean size), and 0.04 eV at worst."], "outcome": "The top is a saddle that was converged on DFT's forces, with a negative curvature along its mode. DFT relaxations from its two sides gave the structures before and after it. Those could stop at 0.05 eV/Å, so either may be a shelf and no true minimum.", "top_above_the_reactants_eV": {"covered": {"r²SCAN+rVV10": 0.55, "optB88-vdW": 0.87, "RPBE": 1.37}, "clean": {"rev-vdW-DF2": 0.3, "r²SCAN+rVV10": 0.32, "optB88-vdW": 0.39, "RPBE": 0.46}}, "top_above_the_free_molecule_eV": {"covered": {"r²SCAN+rVV10": -0.03, "optB88-vdW": 0.12, "RPBE": 2.06, "signs": "too near zero to tell"}, "clean": {"rev-vdW-DF2": -0.24, "r²SCAN+rVV10": -0.21, "optB88-vdW": -0.25, "RPBE": 0.74}}, "top_above_the_products_eV": {"clean": {"rev-vdW-DF2": 1.46, "r²SCAN+rVV10": 1.65, "optB88-vdW": 1.53, "RPBE": 1.6}}, "reaction_energy_eV": {"clean": {"rev-vdW-DF2": -1.16, "r²SCAN+rVV10": -1.33, "optB88-vdW": -1.14, "RPBE": -1.14}}, "rise_of_the_top_from_the_clean_face_eV": {"r²SCAN+rVV10": 0.18, "optB88-vdW": 0.37, "RPBE": 1.32, "signs": "agree"}, "rates": {"about": "By transition-state theory, at kT/h over the highest in free energy of the top and the two sides, with no tunnelling, diffusion or count of equivalent paths. Where two fragments meet, a constant is per site, and is to be multiplied by both coverages. The adsorbate's atoms vibrate harmonically on a rigid slab, with imaginary modes and those under 50 cm⁻¹ raised to that, which understates the entropy of what is loosely bound. They leave out the layer's own vibrations and the entropy of its arrangements.", "°C": [200, 300, 400], "from_the_gas": {"about": "Of an ideal gas that is trapped at every collision, and then either leaves or takes this step, on 15 sites a nm². It assumes a free way to where the path begins, which may be a ready hole in the layer, so the real chance may be orders of magnitude lower.", "collisions_per_site_and_s_at_10_Pa": [8400.0, 7600.0, 7000.0], "log10_chance_per_collision_if_the_way_in_is_free": {"rev-vdW-DF2": [-18.0, -15.7, -14.0], "r²SCAN+rVV10": [-19.7, -17.1, -15.3], "optB88-vdW": [-16.9, -14.8, -13.3], "RPBE": [-32.0, -27.3, -23.9], "range": [15.1, 12.5, 10.6], "range_without_RPBE": [2.8, 2.3, 2.0]}}}, "in_rev-vdW-DF2": {"apart": {"Si3H8*": "H to 1 Si", "H*": "H to 1 Si", "SiH3SiH2SiH2*": "Si to 1 Si"}, "along_the_path": {"before": {"eV_against_the_top_on_the_structures_mesh": -0.62, "parting_Si1–H3_Å": 1.6, "bonded": "H to 1 Si"}, "top": {"eV_against_the_top_on_the_structures_mesh": 0.0, "parting_Si1–H3_Å": 1.83, "bonded": "Si to 1 Si; H to 1 Si"}, "after": {"eV_against_the_top_on_the_structures_mesh": -1.05, "parting_Si1–H3_Å": 2.89, "bonded": "Si to 1 Si; H to 1 Mo and 1 Si"}}, "at_the_top": {"bonds_to_the_slab_Å": {"Si1–Si(s)": [2.61], "H3–Si(s)": [1.68]}, "own_bonds_Å": {"Si1–H2": 1.5, "Si1–H3": 1.83, "Si1–H4": 1.49, "Si1–Si5": 2.37, "Si5–H6": 1.5, "Si5–H7": 1.49, "Si5–Si8": 2.36, "Si8–H9": 1.49, "Si8–H10": 1.49, "Si8–H11": 1.49}, "bader_charge_e": 0.01, "bader_charges_e": {"Si1": 1.44, "Si5": 1.42, "Si8": 2.05}, "work_function_eV": {"the_layer_alone": 5.88, "with_it": 5.65}, "wavenumbers_cm-1": "728i 46 63 86 109 133 149 213 224 359 393 431 438 491 510 600 646 671 702 716 841 890 903 912 915 1360 2106 2136 2157 2167 2172 2176 2190", "to_the_nearest_spectators_Å": ["H7–O(l) 2.73", "H2–O(l) 2.76", "Si1–O(l) 3.01"], "structure_Å": "Si1 0.00 0.00 2.10; H2 -1.40 -0.48 2.38; H3 0.70 0.33 0.44; H4 0.95 -1.10 2.44; Si5 0.36 2.05 3.22; H6 1.31 1.72 4.33; H7 0.99 3.07 2.34; Si8 -1.70 2.80 4.10; H9 -2.55 3.39 3.03; H10 -1.41 3.83 5.14; H11 -2.41 1.64 4.72; Si(s) -0.61 -0.27 -0.43; O(l) 1.40 5.33 0.86; O(l) -3.39 -2.10 1.39; O(l) -1.12 2.36 0.59"}}, "notes": ["Si3H8* is bound differently on the clean face (no bond to the slab), so the two faces' values are of unlike states.", "The two faces' tops are bound in unlike ways, so their difference includes a change of path.", "Where a top lies below the reactants or the products, the barrier is only the rise to the higher of those.", "In RPBE the reactant lies above the free molecule at this structure, so barriers and rates from that state mean little there."], "doubts": ["The barrier to getting through the layer from the gas has no estimate here, and may be what limits this step.", "Some of these results are doubtful; see the notes after them."], "notes_on_the_results": {"doubts": ["Si3H8*, with the layer, moves an atom of the slab by about 1.58 Å, so it doesn't simply lie on the face as that was cut.", "SiH3SiH2SiH2*, with the layer, moves an atom of the slab by about 1.68 Å, so it doesn't simply lie on the face as that was cut.", "In rev-vdW-DF2 3 of 6 starts of SiH3SiH2SiH2* didn't stay as they were. The lowest of those moved an atom of the surface by 2.6 Å, 0.43 eV below the given state, which may be short-lived."]}, "run_times": ["a search for a fragment's layers with the learned potential PET-MAD (128 atoms): 5,764 s on 16 vCPUs (AMD EPYC).", "anneals by molecular dynamics, and relaxations with a learned potential, and not DFT (108 atoms): 107 s on one shared H100.", "relaxations with a learned potential, and not DFT (108 atoms): 2 s on one shared H100.", "rev-vdW-DF2 relaxation of a slab in our DFT code, 5 runs (108 atoms): 135 to 468 s each on 16 vCPUs (AMD EPYC).", "rev-vdW-DF2 single point on a slab in our DFT code, with a search for lower electronic states, 6 runs (108 to 119 atoms): 47 to 596 s each on 16 vCPUs (AMD EPYC, Intel Xeon).", "a search for a fragment's poses with the learned potential PET-MAD (95 atoms): 628 s on 16 vCPUs (AMD EPYC).", "a search for a step's saddles with the learned potential PET-MAD, 2 runs (95 to 119 atoms): 1,623 to 1,998 s each on 16 vCPUs (AMD EPYC).", "a search for a fragment's poses among spectators with the learned potential PET-MAD (119 atoms): 1,048 s on 16 vCPUs (AMD EPYC).", "rev-vdW-DF2 search for a saddle and its ends in our DFT code, with the learned potential PET-MAD choosing the steps (119 atoms): 1,449 s on 16 vCPUs (Intel Xeon).", "r²SCAN+rVV10 single point on a slab in our DFT code, with a search for lower electronic states, 3 runs (108 to 119 atoms): 147 to 255 s each on 16 vCPUs (AMD EPYC, Intel Xeon).", "optB88-vdW single point on a slab in our DFT code, with a search for lower electronic states, 3 runs (108 to 119 atoms): 52 to 179 s each on 16 vCPUs (AMD EPYC, Intel Xeon).", "RPBE single point on a slab in our DFT code, with a search for lower electronic states, 3 runs (108 to 119 atoms): 44 to 74 s each on 16 vCPUs (AMD EPYC, Intel Xeon).", "rev-vdW-DF2 force constants of an adsorbate by finite differences in our DFT code, 2 runs (119 atoms): 480 to 519 s each on 16 vCPUs (AMD EPYC)."]}